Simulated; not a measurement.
{"material": "amorphous Zn₆₆Hf₁₇Sn₁₇ oxide", "family": "amorphous oxide semiconductors", "design": {"base": "Zn", "second": "Sn", "second_percent": 17, "third": "Hf", "third_percent": 17, "fourth": null, "fourth_percent": 0}, "nominal_atomic_percent": {"Hf": 7.26, "O": 57.26, "Sn": 7.26, "Zn": 28.21}, "method": "One cell of this glass, which learned potentials quenched from the melt and DFT then relaxed. One cell's values scatter about the glass's. Springs kept the hot anions from pairing. So fast a quench leaves more disorder than a real glass has, and the composition may really crystallise or unmix. VASP then calculated the cells in r²SCAN+rVV10 at one k-point, without spin. A cell counts as relaxed if no force is over 0.15 eV/Å. A learned potential proposes how the ions follow a strain or a field, and directions in which it slides are pinned. That can leave one cell's modulus a fifth too high. The moduli are Voigt's averages, an upper bound. Neighbours are counted within 1.32 times the cation's usual distance to its three nearest anions, and their means are over the cations. The mean bond length averages each kind of bond's median. The formation energy is from the elements' crystals and molecules, whose runs had their own cutoff and k-meshes, with no correction. The electrons' responses are plain r²SCAN's. ε∞ is from our DFT code, by perturbation theory on a 3×3×3 mesh, with the cells as VASP had relaxed them. The ions' part of κ is VASP's, with Born charges from a finite field at one k-point. The spectrum is VASP's, of independent electrons on a 3×3×3 mesh, with the empty bands raised by HSE06's shift. Tauc's line is fitted where α is 30,000 to 200,000 per cm, and no gap is given where it ends well below the cells' lowest transitions. The index is at 633 nm, from our DFT code's ε∞, with that spectrum's dispersion.", "check_against_measurements": {"summary": "Against measurements on dense films and bulk glasses of oxides and oxynitrides, this method's mean error, and its root-mean-square error in a change, were: density 1% low and 5% (45 cases); Young's modulus 18% low and 21% (29 cases); index 1% high and 3% (34 cases); dielectric constant κ 3% low and 37% (76 cases); Tauc gap 13% low and 23% (31 cases, and 1 with no value). Over amorphous materials of all sorts, they were 1% high and 2% for 50 bond lengths, and 1% high and 13% for 53 coordination numbers. No formation energy or thermal conductivity was compared. Those cases had ε∞ from VASP's finite field at one k-point, so the index and κ with our DFT code's ε∞ haven't been compared with measurements.", "properties": {"density": {"bar": "met", "least_change_taken_as_resolved": "12%"}, "Young's modulus": {"bar": "missed, with an error in a change of 21% (23% among films), against a bar of 11% and 64% for predicting no change", "least_change_taken_as_resolved": "26%"}, "refractive index": {"bar": "missed, with an error in a change of 4.1% among films, against a bar of 3.5% and 19% for predicting no change", "least_change_taken_as_resolved": "7%"}, "dielectric constant κ": {"bar": "missed, with an error in a change of 37% (45% among films), against a bar of 15% and 90% for predicting no change", "least_change_taken_as_resolved": "57%"}, "mean bond length": {"bar": "missed, with an error in a change of 2.7% among films, against a bar of 2% and 22% for predicting no change", "least_change_taken_as_resolved": "4%"}, "mean coordination number": {"bar": "missed, with an error in a change of 13% (15% among films), against a bar of 10% and 69% for predicting no change", "least_change_taken_as_resolved": "17%"}}}, "atoms_in_the_cell": {"Hf": 7, "O": 55, "Sn": 7, "Zn": 27}, "density_g_per_cm3": 7.012, "youngs_modulus_gpa": 114.263, "mean_coordination": 5.098, "mean_bond_length_angstrom": 2.047, "formation_energy_ev_per_atom": -2.061, "static_dielectric_constant": 16.241, "refractive_index": 2.142, "bulk_modulus_gpa": 117.525, "shear_modulus_gpa": 42.701, "electronic_dielectric_constant": 4.404, "hse06_gap_between_levels_at_gamma_ev": 3.043, "failures": [], "structure_from_the_learned_potential": {"cubic_cell_side_angstrom": 10.419, "positions_angstrom": {"Hf": [[0.799, 3.031, 7.065], [8.946, 8.879, 9.384], [8.677, 3.745, 5.09], [3.374, 2.128, 8.646], [6.1, 8.821, 4.921], [5.932, 0.397, 7.327], [0.566, 1.395, 3.873]], "O": [[5.941, 6.792, 5.018], [7.494, 9.872, 6.077], [9.398, 2.61, 3.385], [10.266, 7.317, 9.237], [0.268, 0.555, 1.794], [7.211, 1.981, 6.73], [1.886, 2.23, 5.261], [0.226, 4.712, 8.207], [1.734, 3.065, 10.046], [8.557, 8.818, 0.929], [2.776, 8.668, 8.767], [9.607, 10.355, 4.176], [4.826, 2.227, 7.273], [7.962, 8.147, 4.107], [4.791, 0.43, 9.046], [4.629, 1.948, 2.217], [6.569, 4.576, 1.451], [5.297, 8.745, 6.984], [6.277, 7.272, 2.068], [8.054, 4.654, 6.816], [4.235, 8.701, 3.824], [7.832, 7.522, 8.25], [8.767, 5.271, 3.728], [5.304, 7.088, 9.867], [2.975, 6.401, 6.449], [2.619, 8.013, 1.341], [2.327, 0.19, 3.446], [7.361, 1.697, 1.32], [9.732, 3.098, 0.54], [4.413, 2.945, 10.239], [7.622, 10.356, 8.682], [0.472, 5.568, 1.457], [1.823, 5.801, 3.932], [8.11, 5.283, 9.76], [9.883, 9.589, 7.162], [1.583, 2.939, 2.694], [6.871, 3.047, 4.225], [2.109, 9.313, 6.011], [3.686, 4.719, 1.779], [2.652, 3.653, 7.556], [6.78, 2.569, 9.351], [0.245, 4.315, 5.575], [0.205, 10.005, 9.662], [2.543, 0.924, 0.348], [9.956, 2.002, 8.476], [2.582, 5.785, 9.778], [4.34, 3.983, 4.544], [9.928, 6.958, 6.274], [1.937, 1.147, 7.696], [0.337, 8.138, 3.711], [5.273, 5.257, 7.577], [6.486, 10.284, 3.393], [4.864, 0.479, 5.436], [5.247, 9.795, 0.958], [9.784, 1.981, 5.838]], "Sn": [[0.409, 1.462, 10.333], [9.408, 8.698, 5.364], [7.816, 3.498, 0.311], [8.8, 0.884, 7.231], [9.126, 5.983, 7.989], [5.658, 1.315, 0.34], [2.994, 2.805, 1.291]], "Zn": [[5.997, 7.036, 7.935], [1.313, 9.724, 7.922], [4.445, 0.308, 3.338], [4.363, 5.537, 0.16], [0.79, 4.837, 10.055], [6.939, 9.163, 1.885], [6.931, 6.383, 0.453], [10.26, 3.916, 2.245], [1.68, 7.517, 9.872], [2.242, 8.671, 4.165], [6.498, 3.704, 7.762], [7.2, 6.365, 3.587], [5.35, 2.507, 5.368], [2.902, 0.664, 5.792], [2.074, 9.924, 1.577], [2.4, 3.948, 4.31], [3.412, 8.208, 6.936], [7.634, 1.459, 3.261], [9.715, 9.327, 2.422], [2.284, 6.103, 2.053], [10.353, 6.293, 3.33], [4.382, 8.94, 9.795], [5.457, 3.849, 2.872], [4.641, 5.567, 5.638], [1.179, 6.082, 5.816], [3.32, 5.369, 8.06], [4.477, 7.968, 2.037]]}}, "structure_relaxed_by_dft": {"cubic_cell_side_angstrom": 10.382, "positions_angstrom": {"Hf": [[0.817, 3.03, 7.036], [8.923, 8.863, 9.334], [8.631, 3.71, 5.069], [3.356, 2.103, 8.643], [6.052, 8.792, 4.919], [5.916, 0.401, 7.314], [0.575, 1.402, 3.863]], "O": [[5.919, 6.761, 5.047], [7.466, 9.845, 6.064], [9.347, 2.586, 3.365], [10.256, 7.309, 9.176], [0.284, 0.574, 1.777], [7.195, 2.001, 6.658], [1.896, 2.223, 5.245], [0.258, 4.722, 8.154], [1.713, 3.06, 10.015], [8.525, 8.763, 0.916], [2.77, 8.626, 8.75], [9.547, 10.346, 4.145], [4.814, 2.206, 7.256], [7.911, 8.12, 4.101], [4.763, 0.417, 9.027], [4.609, 1.931, 2.193], [6.419, 4.554, 1.317], [5.278, 8.726, 6.975], [6.272, 7.22, 2.068], [8.042, 4.639, 6.789], [4.221, 8.647, 3.8], [7.804, 7.507, 8.223], [8.735, 5.222, 3.669], [5.278, 7.029, 9.848], [2.953, 6.363, 6.467], [2.61, 8.004, 1.338], [2.323, 0.192, 3.434], [7.342, 1.698, 1.306], [9.681, 3.109, 0.533], [4.396, 3.006, 10.198], [7.593, 10.339, 8.666], [0.444, 5.581, 1.45], [1.84, 5.863, 3.91], [8.122, 5.277, 9.724], [9.839, 9.555, 7.149], [1.542, 2.954, 2.691], [6.829, 3.064, 4.181], [2.081, 9.256, 5.985], [3.667, 4.677, 1.844], [2.664, 3.634, 7.541], [6.755, 2.524, 9.288], [0.262, 4.292, 5.51], [0.208, 9.983, 9.636], [2.577, 0.941, 0.324], [9.907, 2.026, 8.445], [2.627, 5.728, 9.848], [4.307, 3.97, 4.547], [9.875, 6.942, 6.228], [1.913, 1.14, 7.672], [0.319, 8.136, 3.685], [5.252, 5.225, 7.587], [6.458, 10.251, 3.392], [4.849, 0.454, 5.419], [5.245, 9.745, 0.961], [9.763, 1.974, 5.807]], "Sn": [[0.394, 1.478, 10.289], [9.36, 8.693, 5.337], [7.77, 3.491, 0.274], [8.77, 0.895, 7.201], [9.105, 5.975, 7.944], [5.629, 1.307, 0.348], [2.969, 2.806, 1.305]], "Zn": [[5.972, 7.005, 7.922], [1.307, 9.669, 7.906], [4.423, 0.296, 3.312], [4.5, 5.294, 0.157], [0.771, 4.831, 10.022], [6.928, 9.109, 1.911], [6.946, 6.413, 0.424], [10.17, 3.933, 2.242], [1.701, 7.455, 9.859], [2.23, 8.593, 4.135], [6.461, 3.682, 7.713], [7.173, 6.335, 3.607], [5.315, 2.493, 5.347], [2.887, 0.64, 5.776], [2.088, 9.901, 1.553], [2.369, 3.981, 4.292], [3.397, 8.174, 6.922], [7.623, 1.436, 3.252], [9.692, 9.316, 2.383], [2.289, 6.08, 2.0], [10.312, 6.294, 3.318], [4.383, 8.871, 9.775], [5.425, 3.862, 2.871], [4.607, 5.534, 5.653], [1.171, 6.071, 5.798], [3.294, 5.358, 8.097], [4.474, 7.907, 2.008]]}}, "run_times": ["melt and quench on the learned potential PET-MAD-S 1.6, 6 runs (96 to 103 atoms): 2,173 to 4,240 s each on 16 vCPUs (AMD EPYC, Intel Xeon).", "r²SCAN response to a field in our DFT code, 4 runs (96 to 98 atoms): 30 to 33 s each on one H100."]}